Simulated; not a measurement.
{"formula": "BaTiF6", "space_group": "R-3m", "property": "point defect", "of": {"defect": "interstitial F"}, "method": {"name": "HSE06 supercell at one k-point, with the atoms held where r²SCAN left them after a search in PBEsol, and corrected for its size", "program": "VASP 6.6.1, with our DFT code for the band gap and the permittivities, and pydefect 0.10.1 for the correction", "known_error": "This sort of defect wasn't checked systematically, but donors' levels deeper than 0.1 eV were 0.3 eV from measured ones on average, and anion vacancies' 0.5 eV."}, "notes": ["Charges from +1 to −1 were calculated, in a supercell of 64 atoms whose images lie 9.8 Å apart. There, at one mean-value k-point, away from Γ, VASP relaxed nine defect structures with PBEsol, and then, with r²SCAN, the best at each charge that the defect held. A relaxation stops, often at its first step in the second functional, once it is predicted to gain under 4 meV more in the first or 8 meV in the second, and that gain is counted. One that runs out of steps may have up to 50 meV left. The size correction (after Kumagai and Oba) uses a static permittivity of 9.7 to 12.2 by axis.", "Each charge's spin was chosen at a k-point that splits degenerate levels, and in PBEsol unless another came close there, so a higher one may be the true one. Only its likeliest places were calculated, so a lower one may have been missed. Only the nearest neighbours are listed, so longer bonds may be left out.", "The remaining notes are on the crystal's structure and ground state.", "The gap of a halide in r²SCAN is typically 25 to 35% too narrow, by our tests."], "caution": "Some of these results are doubtful; see the notes after them.", "values": {"host_band_gap_eV": 6.71, "stable_charges": [1, 0, -1], "transition_levels": [{"charges": "+1/0", "above_valence_band_eV": 1.42, "below_conduction_band_eV": 5.3}, {"charges": "0/-1", "above_valence_band_eV": 2.35, "below_conduction_band_eV": 4.36}]}, "structure": {"cell": {"a": 7.408, "c": 7.224}, "sites": [["Ba", "3a", 0, 0, 0], ["Ti", "3b", 0, 0, 0.5], ["F", "18h", 0.1163, 0.8837, 0.6562]], "relaxed_in": "r²SCAN", "starting_structure": "a calculated one from the Materials Project"}, "ground_state": {"method": "r²SCAN", "program": "our DFT code", "energy_above_hull_meV_per_atom": 0, "magnetic_order": "none"}, "notes_on_the_results": {"notes": ["VASP then ran HSE06 on three of the defect's structures and on the perfect cell, with the atoms held. Those are the states that were stable in r²SCAN or might become so, and the hybrid hasn't tested any other charge. The valence-band top is the perfect cell's highest level, moved by r²SCAN's step from its k-point to the true top, and the gap of 6.7 eV is HSE06's by our DFT code.", "As the Fermi level rises through the gap, the defect's charge goes from +1 to 0, then −1. (+1/0) lies 1.42 eV above the valence-band top and 5.30 eV below the conduction-band bottom. (0/−1) lies 2.35 eV above the valence-band top and 4.36 eV below the conduction-band bottom.", "Counting from the valence-band top, the study from r²SCAN's energies, in the same gap, has (+1/0) at 1.49 eV; (0/−1) at 2.64 eV.", "At a charge of −1, it has 1 Ti at 1.89 Å, 1 F at 2.24 Å and 1 Ba at 2.67 Å. At a charge of 0, with one unpaired electron and 75% of the atoms' spin on two F, it has 1 Ti at 1.98 Å, 2 F at 2.06 to 2.11 Å and 1 Ba at 2.68 Å, and 2 F atoms have moved 0.7 to 0.8 Å away from it. At a charge of +1, it has 2 F at 1.70 Å.", "At a charge of +1, HSE06 leaves a force of 0.8 eV/Å, net of any in the perfect cell, on an atom, so that state might gain up to some tenths of an eV by relaxing.", "In the study in r²SCAN, the last hole at a charge of +1 is bound hardly more deeply, if at all, than one that traps itself in the perfect crystal, which gains 1.45 eV with its self-interaction avoided. So it may belong or pass to the host, and that charge may not be stable. HSE06 often makes so wide a gap too narrow, by a few tenths of an eV or, in the widest, by over 2 eV, so levels may lie further from one edge or both than is given, and one just inside the true gap may be missed."]}, "run_times": {"this_property": ["Our DFT code, r²SCAN single point (8 atoms, 100 k-points): 6 s on 4 vCPUs (AMD EPYC).", "Our DFT code, HSE06 single point with band energies (8 atoms, 54 k-points, bands at 1 k-point): 15 s on 16 vCPUs (AMD EPYC).", "Our DFT code, r²SCAN single point with band energies (8 atoms, 160 k-points, bands at 4 k-points): 6 s on 4 vCPUs (AMD EPYC).", "Our DFT code, r²SCAN DFPT Γ-point phonons, permittivity and Born charges with their ground state (8 atoms, 100 k-points, further k-points of its own for the field's response): 16 s on 16 vCPUs (AMD EPYC).", "pydefect, finite-size charge corrections, 12 runs: 2 to 3 s each on 4 vCPUs (AMD EPYC), summing to 29 s.", "Its runs, timed or not, include those on the perfect crystal, and the semilocal search for the defect's structures."]}}